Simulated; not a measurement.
{"formula": "Ag3BiCd2O6", "space_group": "C2/m", "property": "Seebeck coefficient against doping and temperature", "of": {"carriers": "electrons"}, "method": {"name": "Boltzmann equation at a constant relaxation time, on r²SCAN's bands with spin–orbit coupling", "program": "The DFT code and BoltzTraP2 26.3.1", "known_error": "In our tests on six undoped semimetals at 300 K, it had the wrong sign in four, and missed the measured coefficients by 9 to 177 μV/K. In later tests with the DFT code on ScAs and WSi₂, whose bands overlap by over 1 eV, it had the right signs, and missed their small coefficients by up to 7 μV/K. In our tests on 18 doped crystals with gaps under 1 eV in r²SCAN, it missed 76 measured coefficients by 24 μV/K in the median, and nine in ten by under 100."}, "notes": ["BoltzTraP2 interpolated the bands from 571 k-points that symmetry leaves distinct, and misses further points near the edges by about 1 meV.", "Each mass is that of one parabolic band with as many electrons and the same conductivity or Seebeck coefficient. Those are of the electrons alone, and count the undoped crystal's own among them.", "The values without an axis are for grains of all orientations side by side. In so low a symmetry the axes are the conductivity's principal ones, which are found anew at each doping and temperature.", "While one sign of carrier conducts, the coefficient depends on how the relaxation time changes with energy, and not on its length. The second set of values has scattering in proportion to the density of states, which in doped crystals missed measurements by more, nearly always falling short, and sometimes had the wrong sign. Among undoped semimetals it had the measured sign in CoSi, NbP, NbAs, TaAs and ScAs, but on r²SCAN's bands not in Fe₂VAl.", "Doping only moves the Fermi level in the static crystal's bands, which is crude at 10²¹ per cm³. Phonon drag and polarons are left out, and whether the crystal can be so doped or so heated isn't calculated.", "The remaining notes are on the crystal's structure and ground state.", "r²SCAN puts Cu's and Ag's filled d levels too high, so such a compound's gap is typically 0.8 to 1.5 eV too narrow, and can close."], "caution": "Some of these results are doubtful; see the notes after them.", "values": {"net_doping_per_cm3": [1e+18, 1e+19, 1e+20, 1e+21], "seebeck_coefficient_microvolt_per_K": {"300 K": [7, -2, -45, null], "600 K": [-4, -9, -45, null], "900 K": [-12, -15, -39, null]}, "seebeck_coefficient_with_scattering_by_density_of_states_microvolt_per_K": {"300 K": [-65, -62, -29, null], "600 K": [-63, -62, -47, null], "900 K": [-62, -61, -52, null]}, "seebeck_coefficient_by_axis_microvolt_per_K": {"best conducting": {"300 K": [-1, -10, -46, null], "600 K": [-22, -26, -53, null], "900 K": [-35, -37, -54, null]}, "second": {"300 K": [18, 8, -44, null], "600 K": [6, 1, -41, null], "900 K": [-2, -5, -33, null]}, "third": {"300 K": [6, -3, -45, null], "600 K": [8, 3, -40, null], "900 K": [4, 1, -27, null]}}, "conductivity_over_relaxation_time_1e18_per_ohm_m_s": {"300 K": [4.5, 4.5, 7.6, null], "600 K": [8.6, 8.7, 10, null], "900 K": [13, 13, 14, null]}, "conductivity_over_relaxation_time_by_axis_1e18_per_ohm_m_s": {"best conducting": {"300 K": [5.2, 5.2, 9.0, null], "600 K": [9.8, 9.9, 12, null], "900 K": [15, 15, 16, null]}, "second": {"300 K": [4.3, 4.3, 7.0, null], "600 K": [8.1, 8.2, 9.5, null], "900 K": [12, 12, 13, null]}, "third": {"300 K": [4.0, 4.0, 6.8, null], "600 K": [8.0, 8.0, 9.2, null], "900 K": [12, 12, 13, null]}}, "undoped_seebeck_coefficient_microvolt_per_K": {"300 K": 8, "600 K": -4, "900 K": -12}, "undoped_seebeck_coefficient_with_scattering_by_density_of_states_microvolt_per_K": {"300 K": -65, "600 K": -63, "900 K": -62}, "undoped_seebeck_coefficient_by_axis_microvolt_per_K": {"best conducting": {"300 K": 0, "600 K": -22, "900 K": -35}, "second": {"300 K": 19, "600 K": 6, "900 K": -2}, "third": {"300 K": 7, "600 K": 9, "900 K": 5}}, "undoped_conductivity_over_relaxation_time_1e18_per_ohm_m_s": {"300 K": 4.5, "600 K": 8.6, "900 K": 13}, "undoped_conductivity_over_relaxation_time_by_axis_1e18_per_ohm_m_s": {"best conducting": {"300 K": 5.2, "600 K": 9.8, "900 K": 15}, "second": {"300 K": 4.3, "600 K": 8.1, "900 K": 12}, "third": {"300 K": 4.0, "600 K": 8.0, "900 K": 12}}, "undoped_carriers_of_each_sign_per_cm3": {"300 K": 4.8e+19, "600 K": 9.6e+19, "900 K": 1.6e+20}, "fermi_level_above_the_conduction_band_bottom_eV": {"300 K": [0.1, 0.11, 0.19, null], "600 K": [0.17, 0.17, 0.22, null], "900 K": [0.23, 0.24, 0.27, null]}, "conductivity_mass_in_electron_masses": {"300 K": [0.37, 0.37, 0.38, null], "600 K": [0.39, 0.39, 0.4, null], "900 K": [0.41, 0.41, 0.42, null]}, "seebeck_mass_in_electron_masses": {"300 K": [0.37, 0.37, 0.35, null], "600 K": [0.36, 0.36, 0.36, null], "900 K": [0.36, 0.36, 0.36, null]}, "highest_power_factor_over_relaxation_time_1e10_W_per_m_K2_s": {"300 K": 1.6, "600 K": 4.4, "900 K": 7.9}, "doping_at_that_power_factor_per_cm3": {"300 K": 1e+20, "600 K": 3e+20, "900 K": 4e+20}, "seebeck_coefficient_at_that_power_factor_microvolt_per_K": {"300 K": -43, "600 K": -51, "900 K": -55}, "overlap_of_these_bands_eV": 0.04}, "structure": {"cell": {"a": 5.834, "b": 10.142, "c": 6.689, "beta": 107.87}, "sites": [["Ag", "2a", 0, 0, 0], ["Ag", "4g", 0, 0.3494, 0], ["Bi", "2d", 0, 0.5, 0.5], ["Cd", "4h", 0, 0.1669, 0.5], ["O", "4i", 0.1289, 0, 0.3252], ["O", "8j", 0.0926, 0.3454, 0.325]], "relaxed_in": "r²SCAN", "starting_structure": "a guess, made by putting other elements into another crystal's structure, and relaxing or resizing it with learned potentials"}, "ground_state": {"method": "r²SCAN", "program": "dft", "energy_above_hull_meV_per_atom": 0, "magnetic_order": "none"}, "notes_on_the_results": {"notes": ["The undoped crystal's own electrons and holes change the coefficient by 10 μV/K or more up to 10¹⁹ per cm³ at 300 K, up to 10²⁰ at 600 K and up to 10²⁰ at 900 K, and the second set's often at heavier doping and lower temperature too. Those values, of which some even have their sign reversed, hang on the overlap, and on giving electrons and holes the same relaxation time. r²SCAN can close a real gap. HSE06 gives these bands a gap of 0.76 eV.", "The bands have an overlap of 0.04 eV, against a gap or overlap of under 0.05 eV without spin–orbit coupling. A narrow gap or an overlap can change much with the method, and these results with it.", "Within 0.3 eV of their bottom, the conduction bands have minima at Γ (one valley).", "If the real crystal has a gap, even HSE06 may leave it too narrow or closed, since the structure was relaxed without one, which can move the bonds that set it.", "The undoped values hang on the overlap, and the coefficient above all on the assumption that electrons and holes have the same relaxation time. At 300 K the two sets disagree even in its sign, so the bands alone don't settle it.", "A null Seebeck coefficient at one doping is where the Fermi level would lie over 0.5 eV beyond the overlap, which wasn't calculated.", "The highest power factor is sought among the dopings of 10¹⁷ to 10²¹ per cm³ that give the coefficient the carriers' own sign, and leave the Fermi level within 0.5 eV of the overlap. At 300, 600 and 900 K its coefficient is under 100 μV/K in size, so the carriers' own conduction of heat would leave a poor thermoelectric."]}, "run_times": {"this_property": ["r²SCAN+SOC single point with band energies, 4 runs (12 atoms, 294 k-points): from 37 s (bands at 72 k-points) to 86 s (bands at 239 k-points) on 16 vCPUs (AMD EPYC), summing to 3.9 min.", "BoltzTraP2, band interpolation and Boltzmann transport (12 atoms, 7 bands, 571 irreducible k-points): 5 s on 4 vCPUs (AMD EPYC).", "BoltzTraP2, band interpolation and search for valleys (12 atoms, 7 bands, 571 irreducible k-points): 4 s on 4 vCPUs (AMD EPYC).", "Together these used 64 vCPU-minutes."]}}